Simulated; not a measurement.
{"formula": "RbAg3S2", "space_group": "C2/m", "property": "point defect", "of": {"defect": "interstitial H"}, "method": {"name": "DD-RSH-CAM supercell at one k-point, with the atoms held where r²SCAN left them after a search in PBEsol, and corrected for its size", "program": "VASP 6.6.1, with our DFT code for the band gap and the permittivities, and pydefect 0.10.1 for the correction", "known_error": "Hydrogen's levels were 0.13 eV from measured ones on average in eight semiconductors."}, "notes": ["Charges from +1 to −1 were calculated, in a supercell of 48 atoms whose images lie 9.8 Å apart. There, at one mean-value k-point, away from Γ, VASP relaxed 13 defect structures with PBEsol, and then, with r²SCAN, the best at each charge that the defect held. A relaxation stops, often at its first step in the second functional, once it is predicted to gain under 4 meV more in the first or 8 meV in the second, and that gain is counted. One that runs out of steps may have up to 50 meV left. The size correction (after Kumagai and Oba) uses a static permittivity of 10.2 to 16.2 by axis.", "Only its likeliest places were calculated, so a lower one may have been missed. Only the nearest neighbours are listed, so longer bonds may be left out.", "The remaining notes are on the crystal's structure and ground state.", "r²SCAN puts Cu's and Ag's filled d levels too high, so such a compound's gap is typically 0.6 to 1.1 eV too narrow, and can close."], "caution": "The crystal's structure or ground state is in some doubt; see the notes after the results.", "values": {"host_band_gap_eV": 1.55, "stable_charges": [1, -1], "transition_levels": [{"charges": "+1/-1", "above_valence_band_eV": 1.35, "below_conduction_band_eV": 0.2}]}, "structure": {"cell": {"a": 16.073, "b": 4.298, "c": 8.858, "beta": 114.34}, "sites": [["Rb", "4i", 0.1329, 0, 0.0414], ["Ag", "4i", 0.0604, 0, 0.4054], ["Ag", "4i", 0.3111, 0, 0.5865], ["Ag", "4i", 0.4025, 0, 0.3493], ["S", "4i", 0.1967, 0, 0.704], ["S", "4i", 0.4805, 0, 0.773]], "relaxed_in": "r²SCAN", "starting_structure": "a calculated one from the Materials Project"}, "ground_state": {"method": "r²SCAN", "program": "our DFT code", "energy_above_hull_meV_per_atom": 9, "magnetic_order": "none"}, "notes_on_the_results": {"notes": ["VASP then ran DD-RSH-CAM on three of the defect's structures and on the perfect cell, with the atoms held. Those are the states that were stable in r²SCAN or might become so, and the hybrid hasn't tested any other charge. The valence-band top is the perfect cell's highest level, moved by r²SCAN's step from its k-point to the true top, and the gap of 1.6 eV is DD-RSH-CAM's by our DFT code. DD-RSH-CAM's share of exact exchange falls from 100% at short range to 15% at long range, which is the inverse of the crystal's electronic permittivity, and is half way between at 0.4 Å.", "As the Fermi level rises through the gap, the defect's charge goes from +1 to −1. (+1/−1) lies 1.35 eV above the valence-band top and 0.20 eV below the conduction-band bottom. It takes more than one electron at once (negative U), and there the charge 0 lies 0.18 eV higher by a hydrogen-like estimate.", "Counting from the valence-band top, the study from r²SCAN's energies, in HSE06's gap of 1.1 eV, has (+1/−1) at 1.04 eV. That puts (+1/−1) 0.11 eV below HSE06's conduction-band bottom.", "At a charge of +1, it has 1 S at 1.39 Å, and 2 Ag atoms have moved 0.6 to 0.8 Å away from it. At a charge of −1, it has 3 Ag at 1.82 to 2.03 Å.", "The remaining notes are on the crystal's structure and ground state.", "Another structure of this formula, one from OQMD in space group P-3m1, lies 6 meV per atom below the crystal."]}, "run_times": {"this_property": ["Our DFT code, r²SCAN DFPT permittivity and Born charges with their ground state (12 atoms, 144 k-points, 576-point k-mesh for the density and further k-points of its own for the field's response): 3.6 min on 16 vCPUs (AMD EPYC).", "Our DFT code, RPA@r²SCAN dielectric matrix at one q-point with its ground state (12 atoms, 3 k-points, 1,163 empty bands, 150 eV screening cutoff): 24 s on 16 vCPUs (AMD EPYC).", "Our DFT code, DD-RSH-CAM single point (12 atoms, 60 k-points): 1.9 min on 16 vCPUs (AMD EPYC).", "Our DFT code, DD-RSH-CAM's screened stand-in single point with band energies (12 atoms, 60 k-points, bands at 3 k-points): 3.0 min on 16 vCPUs (AMD EPYC).", "Our DFT code, r²SCAN single point (12 atoms, 36 k-points): 8 s on 4 vCPUs (AMD EPYC).", "Our DFT code, HSE06 single point with band energies (12 atoms, 60 k-points, bands at 3 k-points): 2.3 min on 16 vCPUs (AMD EPYC).", "Our DFT code, r²SCAN single point with band energies (12 atoms, 80 k-points, bands at 4 k-points): 14 s on 4 vCPUs (AMD EPYC).", "Our DFT code, r²SCAN DFPT Γ-point phonons, permittivity and Born charges with their ground state (12 atoms, 144 k-points, 576-point k-mesh for the density and further k-points of its own for the field's response): 3.9 min on 16 vCPUs (AMD EPYC).", "pydefect, finite-size charge corrections, 15 runs: 2 to 3 s each on 4 vCPUs, summing to 32 s.", "Its runs, timed or not, include those on the perfect crystal, and the semilocal search for the defect's structures."]}}